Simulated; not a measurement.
{"formula": "ZrC", "space_group": "Fm-3m", "property": "the elastic constants, and the bulk, shear and Young's moduli", "method": {"name": "small strains, starting from the crystal as relaxed in RPBE", "program": "our DFT code", "run_in": "RPBE", "as_run": ["Our DFT code strained the relaxed crystal, in RPBE."], "in_general": "The cell is strained slightly along each independent direction, its atoms are relaxed, and the elastic constants are read from the stresses, in the ground state's own method and magnetic order. The moduli are Hill's means for a dense polycrystal at 0 K. They say how a perfect crystal gives at first, and nothing of when it yields or breaks. Our DFT code, VASP or ABINIT gives the forces and stresses, and our own scripts fit the constants to them. Outside our DFT code they also relax the atoms, and they correct VASP's stress for its cutoff."}, "notes": ["Our DFT code strained the relaxed crystal, in RPBE."], "values": {"bulk_modulus_in_GPa": 213, "shear_modulus_in_GPa": 157, "Young's_modulus_in_GPa": 378}, "structure": {"cell": {"a": 4.733}, "sites": [["Zr", "4a", 0, 0, 0], ["C", "4b", 0.5, 0.5, 0.5]], "relaxed_in": "RPBE", "starting_structure": "a measured one from the Crystallography Open Database"}, "notes_on_the_results": {"notes": ["Elastic constants in GPa (atoms relaxed under strains of about 2%): C₁₁ = 438, C₁₂ = 101, C₄₄ = 150.", "A polycrystal, by Hill's mean: bulk modulus 213 GPa, shear modulus 157 GPa, Young's modulus 378 GPa, Poisson's ratio 0.20."]}, "run_times": {"this_calculation": ["Our DFT code, RPBE relaxation in a fixed cell for the elastic constants, 2 runs (2 atoms, 24×24×24 k-mesh, 1 step): 3 to 4 s each on 16 vCPUs (Intel Xeon)."]}}